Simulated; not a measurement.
{"material": "amorphous Sb₂₆Ge₈S₆₆", "nominal_atomic_percent": {"Ge": 8.0, "S": 66.0, "Sb": 26.0}, "how_its_cells_were_made": "A learned potential (a NEP) cooled 6 melts of about 100 atoms (starting temperature 1200 K) at 0.7 K/ps, under 0.3 GPa, and another, PET-MAD, annealed them. VASP, in r²SCAN+rVV10 without spin, then relaxed each glass's atoms and volume at 0 K. The melts were cooled under a load, which was chosen to bring six trial glasses near their measured densities. So fast a quench leaves more disorder than a real glass has, and the composition may really crystallise or unmix.", "cell": "Number 1 of 6. One cell's values scatter about the glass's.", "atoms_in_the_cell": {"Ge": 8, "S": 66, "Sb": 26}, "structure": {"method": "A learned potential's quench, last relaxed in r²SCAN+rVV10 by our DFT code.", "cubic_cell_side_angstrom": 14.028, "positions_angstrom": {"Ge": [[3.74, 1.23, 13.1], [13.43, 7.29, 0.39], [10.04, 1.61, 1.97], [10.65, 8.49, 5.37], [8.42, 9.57, 9.95], [1.55, 10.83, 7.91], [3.81, 8.2, 7.85], [0.88, 2.55, 7.48]], "S": [[0.09, 7.28, 12.31], [11.46, 5.05, 9.49], [0.75, 2.52, 3.42], [6.3, 13.06, 7.44], [8.41, 3.01, 1.49], [2.58, 1.63, 6.36], [12.27, 5.57, 1.26], [9.48, 2.96, 6.78], [1.04, 9.65, 2.36], [2.85, 4.88, 3.83], [6.86, 1.26, 10.57], [1.99, 0.97, 0.43], [3.69, 10.38, 8.3], [12.18, 9.11, 0.08], [1.66, 4.73, 0.46], [1.98, 10.71, 0.84], [5.96, 7.83, 8.03], [2.75, 7.56, 5.99], [6.02, 5.57, 1.86], [11.28, 7.98, 3.27], [0.54, 4.63, 6.8], [1.1, 7.67, 1.88], [8.67, 7.39, 9.54], [7.26, 4.19, 12.48], [3.81, 6.52, 12.73], [13.31, 12.63, 9.57], [8.43, 8.4, 5.48], [1.25, 12.77, 8.97], [13.12, 13.19, 3.65], [5.45, 1.29, 0.48], [7.02, 8.2, 13.43], [13.24, 1.21, 6.69], [9.04, 5.09, 4.17], [5.82, 5.89, 5.36], [3.82, 3.07, 11.86], [13.27, 3.55, 12.21], [0.18, 9.17, 8.4], [8.45, 11.61, 4.94], [10.66, 0.09, 11.08], [10.4, 6.29, 12.55], [10.3, 1.95, 8.41], [5.69, 0.42, 4.3], [7.45, 2.67, 6.95], [9.7, 0.02, 8.06], [11.18, 1.43, 0.09], [13.51, 13.03, 12.84], [4.84, 10.88, 4.55], [5.2, 11.31, 14.01], [5.47, 4.41, 9.22], [9.62, 10.09, 11.72], [3.48, 8.52, 12.3], [11.72, 10.34, 5.92], [3.46, 13.77, 11.49], [13.36, 11.61, 11.35], [7.92, 12.92, 13.05], [9.15, 10.34, 1.35], [11.18, 6.7, 6.56], [2.49, 13.49, 3.52], [9.15, 10.76, 8.22], [1.22, 11.05, 5.71], [11.25, 2.39, 3.66], [1.1, 2.3, 9.66], [6.49, 8.98, 2.9], [3.02, 6.86, 9.44], [6.37, 10.22, 10.58], [9.56, 13.59, 2.7]], "Sb": [[8.49, 13.28, 10.36], [0.69, 0.61, 4.82], [7.28, 10.57, 12.82], [4.01, 9.26, 0.57], [11.52, 10.14, 2.18], [6.8, 4.16, 3.76], [13.85, 9.04, 5.94], [4.48, 6.74, 3.45], [7.7, 0.33, 5.87], [11.03, 13.12, 13.28], [4.24, 13.01, 5.61], [11.03, 7.3, 10.43], [7.13, 10.6, 6.77], [2.98, 1.8, 2.53], [8.71, 6.09, 6.41], [10.89, 4.06, 11.67], [6.77, 11.43, 3.04], [2.97, 5.03, 6.28], [8.28, 7.99, 1.52], [3.52, 1.64, 9.87], [1.55, 5.29, 12.09], [7.57, 1.91, 13.32], [13.52, 3.55, 0.66], [11.07, 0.12, 4.62], [5.35, 6.65, 10.3], [7.62, 3.58, 10.09]]}}, "density": {"method": "The volume that VASP's r²SCAN+rVV10 gave after the learned potential's quench.", "known_error": "It was about 4% under the measured density in 32 chalcogenide glasses and films.", "g_per_cm3": 3.53}, "thermal_conductivity": {"method": "Calculated by the harmonic theory of Allen and Feldman, in r²SCAN+rVV10 without spin, by our plane-wave PAW DFT code. That relaxed the cell's atoms again at its volume, to 0.003 eV/Å, and found its force constants by perturbation theory, at 300 eV and Γ. They were interpolated to 4×4×4 wavevectors, with the long-ranged forces of the Born charges. A mode's diffusivity sums its couplings to the others by the heat flux, and we gave that sum's delta function a Gaussian's standard deviation of 0.53 meV, which is four spacings of the lower half of the modes. The modes have Bose–Einstein statistics, and the structure is frozen at every temperature. Anharmonicity, the long free paths of sound waves, any electrons' heat and a film's interfaces are left out.", "known_error": "It usually reads low, and it failed its check on changes. For about 35 chalcogenide glasses and films at room temperature, it gave a median of about 0.75 of the measured value, and 0.6 to 1.15 for eight in ten. Most bulk selenides read about 0.7, as did Ge₂Sb₂Te₅, the best-measured film, while one laboratory's films and two Te-rich glasses mostly read high. It followed the changes among bulk Ge–Ga–Se glasses, but among like tellurides it did worse than assuming none. Other temperatures are unchecked, and many such glasses soften or crystallise below 600 K.", "cautions": ["Some of these results are doubtful; see the notes after them."], "at_300_k_w_per_m_k": 0.182, "along_x_y_and_z_at_300_k_w_per_m_k": [0.198, 0.16, 0.188], "by_temperature_w_per_m_k": {"100 K": 0.148, "150 K": 0.165, "200 K": 0.174, "250 K": 0.179, "300 K": 0.182, "400 K": 0.185, "500 K": 0.187, "600 K": 0.188}, "notes_on_the_results": {"cautions": ["In this cell, some interpolated modes away from Γ are imaginary, and are left out."]}}, "dielectric_response": {"method": "Perturbation theory in r²SCAN+rVV10 by our DFT code, on one shifted k-point, with the ions' part from the harmonic modes at Γ. One soft mode can dominate that part in a cell.", "known_error": "These weren't checked against measurements, and defect levels in a quenched cell's gap can inflate them. In 99 chalcogenide cells the electronic constant was a median 6% above that of a method in VASP, and the static one 9%. In this cell, the program warned that the k-points may be too few for this response.", "electronic_dielectric_constant": 6.85, "static_dielectric_constant": 15.3, "mean_born_charges_e": {"Ge": 2.72, "S": -1.56, "Sb": 3.13}}, "run_times": ["r²SCAN+rVV10 relaxation, perturbation theory with a field and Allen–Feldman sums in our DFT code (100 atoms): 598 s on 16 vCPUs (AMD EPYC)."]}